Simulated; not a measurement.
{"formula": "Zn2Ta2O7", "space_group": "C2/m", "property": "phonon spectrum", "method": {"name": "harmonic phonons by finite displacements in r²SCAN", "program": "Our DFT code for the forces and phonopy 4.13 for the dynamical matrices, with our own scripts for the force constants, their interpolation and the sums", "known_error": "In our tests of r²SCAN, 11 of 136 crystals with a measured structure had an imaginary mode, and in 7 crystals whose lowest mode was at 20i to 73i cm⁻¹, VASP's lay within 9 cm⁻¹ of it. Those tests had phonopy's usual interpolation, and not this one, which hasn't been tested against measurement. It's least sure for the softest sound waves, which it can make too stiff or too soft, above all in layers, chains or molecules."}, "notes": ["The force constants are from frozen waves at 6 distinct wavevectors, on a superlattice that is at least 10 Å across.", "The LO–TO splitting is from Born charges and ε∞ found by perturbation theory in our DFT code with r²SCAN.", "The optical frequencies at Γ are without the shift of the longitudinal modes.", "The zone's boundary is listed only where a wave doubles the cell.", "A negative frequency is an imaginary one.", "Wavevectors q are in the reciprocal axes of the conventional cell. After ≡ comes the shortest equivalent one.", "The values leave out spin–orbit coupling.", "The remaining notes are on the crystal's structure and ground state.", "In a wide-gap oxide of Ti, V, Nb, Ta, Mo or W, the gap in r²SCAN is typically 0 to 15% below the measured edge of absorption, by our tests."], "caution": "Some of these results are doubtful; see the notes after them.", "structure": {"cell": {"a": 6.729, "b": 8.5, "c": 5.33, "beta": 104.14}, "sites": [["Zn", "4g", 0, 0.3145, 0], ["Ta", "4i", 0.2495, 0, 0.3977], ["O", "2c", 0, 0, 0.5], ["O", "4i", 0.4523, 0, 0.7273], ["O", "8j", 0.2127, 0.1817, 0.2075]], "relaxed_in": "r²SCAN", "starting_structure": "a calculated one from the Alexandria database"}, "values": {"has_imaginary_modes": true, "most_imaginary_frequency_cm-1": -99, "most_imaginary_at": "q = (0, 0, 1/2)", "highest_frequency_cm-1": 1003, "optical_frequencies_at_gamma_cm-1": [-74, -62, 33, 66, 120, 133, 151, 161, 176, 196, 211, 222, 257, 258, 301, 303, 308, 315, 325, 358, 410, 442, 453, 583, 674, 746, 761, 808, 899, 941], "highest_longitudinal_frequency_at_gamma_cm-1": 1003, "frequencies_at_zone_boundary_cm-1": {"q = (0, 0, 1/2)": [-99, 26, 33, 55, 91, 118, 126, 127, 158, 161, 167, 179, 188, 196, 239, 247, 255, 281, 302, 312, 343, 343, 388, 390, 433, 454, 606, 670, 772, 797, 865, 874, 952], "q = (1/2, 1/2, 0)": [-67, -28, 49, 54, 83, 94, 96, 123, 139, 152, 158, 192, 201, 224, 239, 255, 270, 285, 304, 313, 321, 344, 372, 397, 436, 457, 638, 674, 749, 784, 854, 889, 988], "q = (1, 0, 1/2) ≡ (0, 1, 1/2)": [-56, 55, 55, 65, 87, 92, 100, 110, 138, 142, 161, 199, 211, 230, 243, 266, 289, 294, 323, 325, 337, 340, 391, 396, 414, 451, 616, 650, 744, 768, 864, 906, 945], "q = (1/2, 1/2, 1/2)": [-55, -16, 44, 62, 85, 105, 107, 123, 148, 167, 174, 194, 212, 216, 233, 261, 266, 287, 289, 336, 341, 353, 382, 406, 433, 442, 603, 670, 752, 819, 821, 891, 972], "q = (1, 0, 0) ≡ (0, 1, 0)": [-53, -32, 58, 82, 83, 103, 113, 136, 139, 169, 181, 185, 203, 210, 246, 259, 271, 287, 289, 328, 333, 349, 351, 375, 440, 447, 588, 691, 733, 785, 879, 902, 949]}, "dispersion_cm-1": {"(ζ, 0, 0)": {"ζ = 0": [-74, -62, 0, 0, 0, 66, 77, 133, 136, 151, 161, 196, 211, 219, 232, 257, 258, 301, 303, 315, 325, 337, 393, 410, 442, 453, 674, 679, 761, 769, 808, 899, 999], "ζ = 1/3*": [-79, 13, 32, 51, 72, 80, 88, 109, 128, 136, 161, 189, 221, 227, 232, 261, 264, 301, 304, 318, 324, 336, 388, 404, 438, 449, 656, 684, 751, 776, 828, 894, 998], "ζ = 1/2*": [-77, 8, 49, 71, 71, 100, 103, 116, 124, 134, 156, 193, 221, 224, 241, 258, 279, 289, 295, 312, 327, 350, 381, 396, 437, 446, 639, 686, 745, 781, 845, 892, 990], "ζ = 1": [-53, -32, 58, 82, 83, 103, 113, 136, 139, 169, 181, 185, 203, 210, 246, 259, 271, 287, 289, 328, 333, 349, 351, 375, 440, 447, 588, 691, 733, 785, 879, 902, 949]}, "(0, ζ, 0)": {"ζ = 0": [-73, -62, 0, 0, 0, 33, 66, 120, 133, 151, 176, 191, 196, 211, 222, 257, 258, 301, 303, 308, 315, 335, 358, 410, 442, 481, 583, 674, 746, 808, 897, 899, 941], "ζ = 1/2*": [-44, -24, 45, 58, 69, 78, 99, 134, 138, 153, 176, 182, 201, 212, 233, 245, 269, 292, 293, 312, 321, 349, 355, 394, 444, 464, 585, 682, 740, 797, 886, 903, 947], "ζ = 1": [-53, -32, 58, 82, 83, 103, 113, 136, 139, 169, 181, 185, 203, 210, 246, 259, 271, 287, 289, 328, 333, 349, 351, 375, 440, 447, 588, 691, 733, 785, 879, 902, 949]}, "(0, 0, ζ)": {"ζ = 0": [-74, -62, 0, 0, 0, 66, 100, 133, 151, 157, 161, 194, 196, 211, 222, 257, 258, 301, 303, 310, 315, 325, 370, 410, 442, 453, 626, 674, 761, 808, 853, 899, 942], "ζ = 1/4*": [-87, -10, 37, 47, 80, 87, 92, 128, 142, 156, 172, 187, 198, 206, 230, 256, 259, 292, 297, 300, 334, 337, 378, 400, 439, 453, 616, 672, 766, 803, 857, 887, 948], "ζ = 1/2": [-99, 26, 33, 55, 91, 118, 126, 127, 158, 161, 167, 179, 188, 196, 239, 247, 255, 281, 302, 312, 343, 343, 388, 390, 433, 454, 606, 670, 772, 797, 865, 874, 952]}}, "density_of_states": {"bin_width_cm-1": 100, "percent_of_modes": [14, 19, 19, 16, 7, 1, 5, 5, 7, 3, 0], "percent_imaginary": 3.9}, "mean_frequency_cm-1": null, "zero_point_energy_meV_per_atom": null, "vibrational_entropy_J_per_K_mol_atoms": null, "isochoric_heat_capacity_J_per_K_mol_atoms": null}, "ground_state": {"method": "r²SCAN", "program": "our DFT code", "energy_above_hull_meV_per_atom": 101, "magnetic_order": "none"}, "notes_on_the_results": {"notes": ["For the interpolation, each force constant, apart from the dipoles' part, which is summed by Ewald's method, is shared among its pair's periodic images, with weights that fall as the seventh power of their distance, and the shares are then adjusted to meet Born and Huang's conditions of rotational invariance and zero stress. That leaves the modes at the superlattice's own wavevectors as they were calculated.", "There are imaginary modes at 6 of the 6 wavevectors that were calculated. The lowest calculated mode is 99i cm⁻¹ at q = (0, 0, 1/2). It has 49% of its kinetic energy on Zn, 39% on O and 12% on Ta. So the crystal would distort at 0 K, unless zero-point motion prevents it. Heat can make such a structure stable, which harmonic phonons can't show.", "The sums over the modes don't count as values, since they need every mode to be real. With every imaginary mode, which is 3.9% of all, taken as a real one of the same size, the sums over the zone give a mean frequency of 340 cm⁻¹, a zero-point energy of 63.3 meV per atom, and at 298 K an entropy of 24.8 and a heat capacity of 19.4 J/(K·mol of atoms). The lowest gap in the spectrum runs from 481 to 583 cm⁻¹.", "The dispersion's lines are in the reciprocal axes of the conventional cell, and run from Γ up to the wave that doubles the primitive cell. A point with * is interpolated, which is least sure for the lowest branches, and can make a real mode imaginary, or an imaginary one real. At ζ = 0 the longitudinal modes have their shift for that direction.", "The remaining notes are on the crystal's structure and ground state.", "Another structure of this formula, one built by analogy with a form of Zn₂V₂O₇, in space group C2/c, lies 24 meV per atom below the crystal."]}, "run_times": {"this_property": ["Our DFT code, r²SCAN single point, 23 runs (11 atoms, 96 k-points): 10 to 21 s each on 4 vCPUs (AMD EPYC), summing to 6.4 min.", "Our DFT code, r²SCAN single point, 67 runs (22 atoms, 48 k-points): 8 to 17 s each on 16 vCPUs (AMD EPYC), summing to 13 min.", "Our DFT code, r²SCAN DFPT permittivity and Born charges with their ground state (11 atoms, 75 k-points, further k-points of its own for the field's response): 9 s on 16 vCPUs (AMD EPYC).", "phonopy, phonon spectrum and thermal properties from given force constants (11 atoms): 4 s on 4 vCPUs (AMD EPYC).", "phonopy, phonon spectrum and thermal properties from given force constants (11 atoms): 22 s on 1 vCPU (Intel Xeon).", "phonopy, phonon density of states from given force constants (11 atoms): 8 s on 1 vCPU (Intel Xeon).", "phonopy, phonon dispersion from given force constants (11 atoms): 1 s on 1 vCPU (Intel Xeon).", "Together these used 4.0 vCPU-hours."]}}